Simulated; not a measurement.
{"formula": "Ti6TaSn", "space_group": "Amm2", "property": "plasma frequency and Fermi velocity", "method": {"name": "r²SCAN", "program": "The DFT code and BoltzTraP2 26.3.1", "known_error": "In our tests on 28 metals, its plasma frequencies missed the measured ones by 13% in the median and were mostly too high, most of all in the magnets Fe and FeSn, at 1.7 and 2.6 times the measured."}, "notes": ["BoltzTraP2 interpolated the bands from 553 irreducible k-points. The sums over the Fermi surface are at 300 K, without spin–orbit coupling. The plasma frequency is Drude's, unscreened. All electrons are taken to have one mean free path λ, which isn't calculated. Correlations that make electrons heavier are left out.", "These are the figures of the magnetic order that is given, and can change much with that order."], "caution": "The crystal's structure or ground state is in some doubt; see the notes after the results.", "values": {"plasma_frequency_eV": 2.46, "rms_fermi_velocity_1e5_m_per_s": 2.0, "resistivity_times_mean_free_path_1e-16_ohm_m2": 17.5, "lowest_plasma_frequency_eV": 2.06, "highest_plasma_frequency_eV": 2.78, "resistivity_times_mean_free_path_along_best_axis_1e-16_ohm_m2": 12.4, "resistivity_times_mean_free_path_along_worst_axis_1e-16_ohm_m2": 25.4}, "structure": {"cell": {"a": 4.719, "b": 6.017, "c": 10.008}, "sites": [["Ti", "2a", 0, 0, 0], ["Ti", "2b", 0.5, 0, 0.3136], ["Ti", "4d", 0, 0.2458, 0.2467], ["Ti", "4e", 0.5, 0.2467, 0.5614], ["Ta", "2a", 0, 0, 0.4904], ["Sn", "2b", 0.5, 0, 0.8154]], "relaxed_in": "r²SCAN", "starting_structure": "a calculated one from the Alexandria database"}, "ground_state": {"method": "r²SCAN", "program": "dft", "energy_above_hull_meV_per_atom": 104, "magnetic_order": "antiferromagnetic", "kind_of_order_is_decided_in_this_method": false}, "notes_on_the_results": {"notes": ["The plasma frequency is 2.78 eV along a, 2.48 along b and 2.06 along c, with a root mean square of 2.46. On their own k-mesh, these sums have 1.03 states per eV and atom at the Fermi level.", "The resistivity times λ is 12.4 × 10⁻¹⁶ Ω m² along a, 19.3 along b and 25.4 along c, with a harmonic mean of 17.5.", "The remaining notes are on the crystal's structure and ground state.", "The magnetic order is undecided, since the lowest states are too close to rank with confidence. DFT often gives a metal weak moments that the real one lacks, so this one's may not be real."]}, "run_times": {"this_property": ["r²SCAN single point with band energies, 6 runs (16 atoms, 336 k-points, spin-polarised): from 98 s (bands at 276 k-points) to 3.3 min (bands at 320 k-points) on 16 vCPUs (AMD EPYC), summing to 14 min.", "BoltzTraP2, band interpolation and Boltzmann transport, 3 runs (16 atoms, 30 bands): from 5 s (76 irreducible k-points) to 7 s (553 irreducible k-points) on 4 vCPUs (Intel Xeon), summing to 18 s.", "Together these used 3.8 vCPU-hours."]}}